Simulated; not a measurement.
{"material": "amorphous Si₄O₅N₂", "defect": "interstitial Li", "method": "These results are calculated by density functional theory, in the hybrid HSE06 unless a key names another functional. The film is modelled by 6 periodic cells, with no surface, which were chosen from 32 for a low energy, a wide gap and few dangling bonds. First learned NEP potentials quenched them from the melt at about 4 K/ps and a chosen density, with springs against gas molecules, and the learned PET-MAD-S 1.6 annealed those. r²SCAN then aged each by keeping whichever of over 100 local disturbances lowered it, and r²SCAN+rVV10 relaxed it to zero stress. Plain r²SCAN then relaxed its atoms once more. Each site is a random hollow of a cell. The film only relaxes about the defect, and isn't melted or annealed with it, so an impurity that was there during growth may be bonded otherwise. The search can move the defect by a bond or more, and to another place at each charge. Our plane-wave PAW DFT code relaxed each charge at fixed volume and spin, first in r²SCAN (500 eV) from distorted starts and from the neighbouring charges' structures, and then in HSE06 (450 eV) from the best of those, at the k-point (¼, ¼, ¼), with Γ too for the band edges. Spin–orbit coupling and zero-point motion are left out. Charged cells have Kumagai and Oba's correction, and vertical levels that of Gake et al., both in our own code, with the film's dielectric constants from perturbation theory in r²SCAN, at Γ in one to three of its cells.", "known_error": "In our tests, mostly on vacancies, H and main-group guests in oxides and nitrides, a site's thermodynamic level in HSE06 moved by 0.05 eV in VASP at the same structures (root mean square), by 0.2 in a cell four times as large, and by 0.2 with 60% more starts, which moved a mean of six sites by 0.1. Most hardly moved, and a few by 1 eV or more. Those starts moved HSE06's vertical levels by 0.4 eV, and formation energies in both HSE06 and r²SCAN by 0.2, apart from two sites in Si₃N₄. Where we compared them, HSE06's gaps of such cells lay from about 1.5 eV under measured ones (SiO₂ and AlN) to about 1 over (Nb₂O₅), so whether a level near an edge is in a real film's gap isn't settled.", "check_against_measurements": "We found no measured level of an identified defect in an amorphous nitride. In HSE06, eleven vertical levels in amorphous oxides were 0.9 eV from measured absorption, photoemission and detrapping energies (root mean square), which misses our bar of 0.6, though an absorption also has the attraction that these leave out. The error in a change was 1.2 eV, against 2.1 for predicting none. HSE06's thermodynamic levels in two silicate glasses failed against redox potentials in melts: under 80% of pairs were in order, and changes were worse than predicting none. A melt compensates each charge and these cells don't, and the errors follow the defect's charge, by about 1 eV for each unit.", "warnings": ["Some of these results are doubtful; see the notes after them."], "definitions": "A level is the Fermi level at which two relaxed charges are equal in energy, whatever barrier lies between them. A vertical level keeps the atoms of its first charge, and has no attraction between electron and hole. Each method's edges are its own highest filled and lowest empty levels of the same cell with nothing added. They can be tail states, and they and the film's own traps can lie on the miscoordinated atoms that a fast quench leaves. U is the level at which a charge gains an electron less that at which it loses one. It is given only at sites where every carrier is on or beside the defect, and the spin on the Li changes in both steps with no bond between anions made or broken, so its mean needn't be the difference of the mean levels. A carrier counts as spread if under about half of it lies in a sphere of 15 atoms' volume. So small a cell can't hold a shallow, hydrogen-like state. A state with no unpaired electron is spin-restricted. Each method has its own state of each charge, which is the lowest that it found, except that one with a spread carrier has to be 0.7 eV lower to count, and one with a carrier trapped elsewhere 0.5 eV. Charges that weren't tried can be lower, as the film itself can trap further carriers. A bond is any contact within 0.45 Å of the covalent radii's sum that no third atom bridges at over 80°. Formation energies have the Fermi level at the method's own valence edge, and exchange atoms with bcc Li. They leave out what the glass itself gained, where undoing the defect shows a gain. If the Li held all the change, its formal valence would be the charge. An atom's spin or share is that in its Voronoi cell.", "charges_tried": ["+1", "0"], "site": "1 of 6", "place_angstrom": [7.83, 4.96, 1.19], "the_host_cells_atoms_by_number_of_bonds_in_r2scan": {"N": {"3": 20}, "O": {"2": 50}, "Si": {"4": 40}}, "structure_before_relaxing_made_from_the_r2scan_host": {"lattice_angstrom": [[11.574, -0.04, 0.203], [-0.044, 11.236, -0.075], [0.204, -0.074, 11.599]], "positions_angstrom": {"N1": [2.67, 6.9, 1.96], "N2": [1.54, 3.91, 9.04], "N3": [3.67, 4.65, 10.01], "N4": [10.98, 0.37, 2.3], "N5": [0.62, 5.3, 3.11], "N6": [0.27, 7.25, 7.81], "N7": [1.15, 5.14, 0.28], "N8": [6.5, 8.74, 4.16], "N9": [10.29, 5.96, 1.54], "N10": [2.75, 3.07, 4.61], "N11": [1.92, 1.65, 2.44], "N12": [7.87, 10.14, 11.27], "N13": [1.7, 2.28, 6.72], "N14": [1.36, 7.11, 5.52], "N15": [8.42, 1.54, 7.54], "N16": [3.26, 4.47, 2.18], "N17": [1.49, 9.8, 2.0], "N18": [11.43, 2.34, 4.51], "N19": [8.1, 7.32, 2.9], "N20": [2.43, 0.16, 0.03], "O21": [5.03, 6.6, 9.18], "O22": [5.14, 10.23, 11.0], "O23": [9.09, 9.21, 4.62], "O24": [10.49, 8.68, 2.41], "O25": [7.11, 7.86, 7.9], "O26": [2.79, 9.64, 9.6], "O27": [0.71, 4.52, 5.67], "O28": [4.56, 1.7, 6.12], "O29": [4.95, 10.43, 5.58], "O30": [8.1, 6.98, 5.73], "O31": [11.71, 1.29, 11.48], "O32": [6.52, 8.1, 10.41], "O33": [8.93, 1.25, 0.52], "O34": [4.67, 2.24, 2.72], "O35": [6.33, 2.94, 8.44], "O36": [5.36, 6.6, 2.75], "O37": [9.65, 4.29, 3.81], "O38": [0.66, 7.75, 0.39], "O39": [8.67, 1.97, 4.79], "O40": [6.57, 4.82, 10.17], "O41": [9.39, 6.57, 8.12], "O42": [7.19, 5.27, 7.56], "O43": [3.96, 11.08, 2.03], "O44": [6.07, 8.76, 1.37], "O45": [10.72, 8.95, 6.55], "O46": [6.19, 0.11, 3.42], "O47": [8.95, 7.99, 0.44], "O48": [11.11, 3.14, 2.02], "O49": [4.96, 9.07, 8.33], "O50": [9.83, 3.55, 6.44], "O51": [6.29, 0.99, 0.99], "O52": [2.81, 6.11, 7.8], "O53": [3.79, 3.86, 7.25], "O54": [8.78, 3.76, 8.95], "O55": [-0.03, 10.13, 4.14], "O56": [10.63, 6.48, 5.3], "O57": [3.46, 11.07, 7.55], "O58": [9.87, 8.58, 9.67], "O59": [10.29, 10.28, -0.01], "O60": [2.61, 8.63, 7.2], "O61": [1.62, 1.22, 9.22], "O62": [2.36, 2.65, 11.34], "O63": [7.38, 11.01, 5.55], "O64": [10.97, 2.32, 8.45], "O65": [6.02, 0.39, 7.92], "O66": [7.38, 1.24, 10.1], "O67": [10.99, 6.29, 10.4], "O68": [3.18, 8.76, 0.27], "O69": [9.99, 0.11, 6.04], "O70": [4.81, 6.0, 0.34], "Si71": [4.82, 0.29, 6.83], "Si72": [9.46, 7.47, 1.89], "Si73": [10.55, 7.19, 9.12], "Si74": [10.32, 9.93, 5.36], "Si75": [7.99, 6.66, 7.31], "Si76": [7.72, 0.6, 11.55], "Si77": [11.48, 6.28, 0.26], "Si78": [3.31, 2.71, 6.21], "Si79": [10.71, 4.64, 2.61], "Si80": [1.83, 5.39, 1.9], "Si81": [1.97, 8.3, 1.23], "Si82": [9.33, 9.21, 11.08], "Si83": [0.55, 5.83, 4.74], "Si84": [7.03, 1.47, 8.54], "Si85": [4.16, 6.0, 1.83], "Si86": [5.09, 5.49, 10.39], "Si87": [9.56, 2.81, 7.87], "Si88": [7.22, 4.23, 8.8], "Si89": [0.19, 1.89, 2.67], "Si90": [10.39, 0.54, 0.69], "Si91": [3.44, 9.58, 8.15], "Si92": [3.52, 10.02, 10.98], "Si93": [2.18, 4.1, 10.68], "Si94": [6.43, 7.84, 2.67], "Si95": [6.4, 9.29, 11.47], "Si96": [2.42, 0.09, 1.76], "Si97": [11.45, 9.98, 2.73], "Si98": [1.88, 7.21, 7.16], "Si99": [5.89, 7.92, 8.93], "Si100": [1.03, 2.44, 8.3], "Si101": [5.31, 0.81, 2.28], "Si102": [11.34, 7.48, 6.39], "Si103": [2.99, 4.64, 8.42], "Si104": [8.55, 0.85, 5.99], "Si105": [1.13, 3.0, 5.26], "Si106": [1.7, 1.26, 10.84], "Si107": [8.04, 8.01, 4.49], "Si108": [6.23, 10.35, 4.61], "Si109": [3.19, 2.88, 2.95], "Si110": [9.87, 3.07, 4.88], "Li111": [7.83, 4.96, 1.19]}}, "gap_in_hse06_ev": 5.95, "gap_in_r2scan_ev": 4.99, "levels": [{"charges": "+1/0", "above_valence_edge_in_hse06_ev": 5.35, "below_conduction_edge_in_hse06_ev": 0.6, "above_valence_edge_in_r2scan_ev": 4.56}], "vertical_levels": [{"from_charge": "0", "to_charge": "+1", "above_valence_edge_in_hse06_ev": 2.45, "below_conduction_edge_in_hse06_ev": 3.5}], "states_in_hse06": [{"charge": "+1", "unpaired_electrons": 0, "lowest_of_the_charges_tried_at_fermi_levels": "below 5.35 eV", "formation_energy_in_r2scan_ev": -3.58, "correction_included_in_hse06_ev": 0.4, "bonds_of_the_added_Li": "O at 2.01, N at 2.14, O at 2.15, O at 2.31 Å", "other_minima": [{"uncorrected_energy_over_this_in_hse06_ev": 0.13, "unpaired_electrons": 0}], "unpaired_electrons_tried_in_either_method": [0], "starts": {"HSE06": 2, "r²SCAN": 11}, "largest_force_ev_per_angstrom": 0.03, "relaxed_positions_of_atoms_that_moved_over_0.15_angstrom": {"O64": [10.98, 2.49, 8.51], "Li111": [10.8, 4.48, -2.13]}}, {"charge": "0", "unpaired_electrons": 1, "carriers": "on or beside the defect", "lowest_of_the_charges_tried_at_fermi_levels": "above 5.35 eV", "formation_energy_in_r2scan_ev": 0.98, "bonds_of_the_added_Li": "N at 2.05 Å", "atoms_with_most_spin": [{"atom": "Si79", "spin": 0.39, "from_the_added_atom_angstrom": 2.7, "bonds": "O at 1.67, O at 1.69, N at 1.86, N at 1.93 Å"}, {"atom": "Li111", "spin": 0.23}, {"atom": "N9", "spin": 0.12, "from_the_added_atom_angstrom": 2.1, "bonds": "Si at 1.73, Si at 1.74, Si at 1.93, Li at 2.05 Å"}], "unpaired_electrons_tried_in_either_method": [1], "starts": {"HSE06": 2, "r²SCAN": 21}, "largest_force_ev_per_angstrom": 0.036, "relaxed_positions_of_atoms_that_moved_over_0.15_angstrom": {"N5": [0.48, 5.3, 3.01], "N9": [10.27, 6.11, 1.42], "O48": [11.24, 3.04, 2.04], "Si79": [10.53, 4.51, 2.47], "Li111": [8.96, 4.97, 0.32]}}], "notes_on_the_results": {"warnings": ["HSE06 often shares a hole between two O in silica, as at five of our six sites of Al there, where spin resonance finds it on one."]}}